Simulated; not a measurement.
{"formula": "Ta2MnCo", "space_group": "Fm-3m", "property": "orbital make-up of the electronic states", "method": {"name": "r²SCAN, with Löwdin's projections of the states", "program": "our DFT code", "known_error": "In our tests on 61 crystals, our DFT code and VASP agreed within 0.05 eV on a centre and 1 point on a share nine times in ten, but another choice of orbitals often changes a share by 10 to 60% of itself, and typically moves a centre by 0.1 eV, or by 0.3 for an early metal's d and 0.7 for a metal's p."}, "notes": ["Our DFT code projects the states on free atoms' orbitals, made orthogonal by Löwdin's method, and our own script averages over energy, so counts and shares are approximate.", "A shell's centre is the mean energy of the middle 80% of its filled states, over all its element's atoms, and its marks are the means around their 10% and 90% points. Its count includes its share of the bonds, so a formally empty shell has one too.", "Energies are from the Fermi level, and states are counted down to −12 eV, or −17 for Ta 5d. A shell may have gaps between its marks, so its centre is a mean and needn't be a level. Weight in a distant band can pull a mark far out, and the centre too.", "Densities of states are of both spins, and are converged to about 5%, except beside narrow peaks and in dips. Those at the Fermi level are averaged over about 0.1 eV, so beside a steep edge they take in its tail.", "The rest of the states lies in shells that aren't named, such as most elements' outer s, or in no orbital, as between the atoms. Most metals' empty p shells aren't projected on, so their neighbours' counts and shares take in part of that weight.", "These states are calculated without spin–orbit coupling, which would split Ta 5d.", "The remaining notes are on the crystal's structure and ground state.", "r²SCAN puts the magnetic metals Cr, Fe and Co too low in energy beside many of their compounds, so one that has been made can seem unstable, most of all where that element is among its competing phases.", "r²SCAN can give a metal moments that are too large, or that the real one lacks, and can choose the wrong order."], "structure": {"cell": {"a": 6.116}, "sites": [["Ta", "8c", 0.25, 0.25, 0.25], ["Mn", "4a", 0, 0, 0], ["Co", "4b", 0.5, 0.5, 0.5]], "relaxed_in": "r²SCAN", "starting_structure": "a calculated one from the Alexandria database"}, "values": {"filled_shells": {"Ta 5d": {"electrons_per_atom": 4.1, "centre_eV": -2.92, "lower_mark_eV": -5.0, "upper_mark_eV": -0.9}, "Mn 3d": {"electrons_per_atom": 5.9, "centre_eV": -2.01, "lower_mark_eV": -3.9, "upper_mark_eV": -1.0}, "Co 3d": {"electrons_per_atom": 7.7, "centre_eV": -2.94, "lower_mark_eV": -4.6, "upper_mark_eV": -1.4}}, "states_at_the_fermi_level_per_eV_per_atom": 0.31, "mean_states_per_eV_per_atom_in_ranges_from_the_fermi_level": {"−1.5 to 0 eV": 0.74, "−0.3 to 0 eV": 0.39, "0 to 0.3 eV": 0.24, "0 to 1.5 eV": 1.11}, "shares_at_the_fermi_level_percent": {"Ta 5d": 54, "Mn 3d": 17, "Co 3d": 13, "the rest": 16}, "states_at_the_fermi_level_per_eV_per_atom_of_its_element": {"Ta 5d": 0.34, "Mn 3d": 0.22, "Co 3d": 0.16}}, "ground_state": {"method": "r²SCAN", "program": "our DFT code", "energy_above_hull_meV_per_atom": 46, "magnetic_order": "ferromagnetic"}, "notes_on_the_results": {"notes": ["Within 1.5 eV of the Fermi level the density of states, per eV and atom and averaged over about 0.1 eV, is highest (2.22) at +1.15 eV. Within 1.5 eV of the Fermi level it is lowest (0.22) at +0.20 eV."]}, "run_times": {"this_property": ["Our DFT code, r²SCAN single point with density of states (4 atoms, 10×10×10 k-mesh, 19×19×19 k-mesh for the density of states, spin-polarised): 36 s on 4 vCPUs (Intel Xeon)."]}}